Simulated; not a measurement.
{"material": "amorphous Ge₂₈Se₅₅Te₁₇", "nominal_atomic_percent": {"Ge": 28.0, "Se": 55.0, "Te": 17.0}, "how_its_cells_were_made": "A learned potential (a NEP) cooled 6 melts of about 100 atoms (starting temperature 1200 K) at 0.7 K/ps, under 0.3 GPa, and another, PET-MAD, annealed them. VASP, in r²SCAN+rVV10 without spin, then relaxed each glass's atoms and volume at 0 K. The melts were cooled under a load, which was chosen to bring six trial glasses near their measured densities. So fast a quench leaves more disorder than a real glass has, and the composition may really crystallise or unmix.", "cell": "Number 2 of 6. One cell's values scatter about the glass's.", "atoms_in_the_cell": {"Ge": 28, "Se": 55, "Te": 17}, "structure": {"method": "A learned potential's quench, last relaxed in r²SCAN+rVV10 by our DFT code.", "cubic_cell_side_angstrom": 14.8, "positions_angstrom": {"Ge": [[3.1, 6.56, 0.56], [7.56, 12.48, 4.97], [6.99, 3.95, 12.14], [8.71, 5.98, 5.2], [9.04, 6.67, 11.53], [7.9, 4.73, 8.54], [11.85, 12.41, 14.44], [4.38, 13.58, 5.97], [6.82, 13.44, 1.41], [1.03, 1.66, 10.9], [11.75, 6.33, 2.9], [12.9, 1.59, 8.8], [6.74, 12.13, 8.4], [4.85, 0.98, 3.26], [12.76, 13.81, 2.53], [12.93, 9.01, 3.98], [14.09, 11.59, 5.16], [11.37, 9.45, 11.98], [1.8, 4.98, 9.66], [12.84, 0.23, 12.14], [6.03, 7.69, 0.48], [7.98, 9.11, 6.04], [12.24, 9.97, 9.72], [4.78, 4.7, 9.3], [14.57, 7.98, 9.65], [10.98, 13.44, 9.51], [6.99, 2.16, 0.37], [0.46, 5.65, 1.93]], "Se": [[5.08, 5.94, 1.76], [11.63, 1.15, 2.26], [6.53, 3.03, 9.83], [6.78, 11.45, 0.16], [4.55, 13.11, 8.28], [9.83, 4.99, 3.32], [10.62, 11.28, 8.55], [11.61, 14.8, 7.63], [6.79, 9.74, 8.0], [4.54, 13.91, 1.88], [3.37, 1.11, 10.91], [9.06, 2.92, 12.67], [6.73, 6.29, 11.94], [0.2, 3.94, 11.01], [1.12, 6.7, 8.18], [11.23, 12.11, 1.9], [9.77, 7.58, 6.59], [10.27, 11.08, 13.31], [11.43, 14.75, 14.02], [1.35, 7.83, 1.55], [13.12, 6.74, 4.79], [6.17, 6.3, 8.23], [1.8, 4.55, 0.28], [12.89, 13.04, 10.88], [8.16, 13.49, 7.05], [5.59, 0.77, 5.49], [13.01, 5.12, 1.27], [8.26, 13.93, 3.23], [10.84, 1.49, 4.43], [5.38, 3.26, 13.72], [7.61, 14.8, 14.45], [4.18, 8.07, 13.8], [3.05, 3.61, 8.13], [14.14, 11.86, 14.2], [9.84, 5.18, 9.8], [8.93, 3.49, 0.14], [14.54, 10.32, 9.08], [14.73, 10.35, 3.22], [0.21, 0.73, 12.93], [8.52, 3.87, 6.41], [6.52, 2.56, 2.63], [12.28, 7.64, 9.11], [11.29, 8.58, 2.3], [9.94, 6.38, 13.71], [9.05, 10.68, 4.66], [12.33, 10.21, 5.91], [2.68, 1.88, 3.02], [8.42, 7.87, 0.16], [0.31, 0.7, 8.88], [9.06, 14.42, 10.4], [5.34, 11.71, 4.79], [3.61, 5.71, 11.06], [13.25, 13.78, 4.82], [11.9, 2.04, 10.93], [9.24, 8.91, 10.91]], "Te": [[0.98, 5.13, 4.48], [1.15, 12.0, 6.89], [5.58, 9.94, 11.39], [12.65, 3.84, 7.52], [3.44, 4.13, 3.95], [6.59, 7.42, 4.58], [6.81, 9.65, 2.05], [3.21, 12.42, 13.5], [0.19, 13.52, 1.15], [1.97, 14.11, 5.27], [12.69, 7.47, 13.1], [7.33, 12.39, 10.91], [13.0, 2.83, 5.04], [3.2, 9.85, 10.16], [3.8, 0.39, 13.28], [1.65, 11.92, 11.39], [0.48, 7.99, 12.13]]}}, "density": {"method": "The volume that VASP's r²SCAN+rVV10 gave after the learned potential's quench.", "known_error": "It was about 4% under the measured density in 32 chalcogenide glasses and films.", "g_per_cm3": 4.38}, "thermal_conductivity": {"method": "Calculated by the harmonic theory of Allen and Feldman, in r²SCAN+rVV10 without spin, by our plane-wave PAW DFT code. That relaxed the cell's atoms again at its volume, to 0.003 eV/Å, and found its force constants by perturbation theory, at 300 eV and Γ. They were interpolated to 4×4×4 wavevectors. The long-ranged forces of the Born charges are left out in this cell, where the filled and empty levels at that k-point, which may be a defect's, lie within 0.5 eV, and the levels there are smeared by 0.05 eV. A mode's diffusivity sums its couplings to the others by the heat flux, and we gave that sum's delta function a Gaussian's standard deviation of 0.37 meV, which is four spacings of the lower half of the modes. The modes have Bose–Einstein statistics, and the structure is frozen at every temperature. Anharmonicity, the long free paths of sound waves, any electrons' heat and a film's interfaces are left out.", "known_error": "It usually reads low, and it failed its check on changes. For about 35 chalcogenide glasses and films at room temperature, it gave a median of about 0.75 of the measured value, and 0.6 to 1.15 for eight in ten. Most bulk selenides read about 0.7, as did Ge₂Sb₂Te₅, the best-measured film, while one laboratory's films and two Te-rich glasses mostly read high. It followed the changes among bulk Ge–Ga–Se glasses, but among like tellurides it did worse than assuming none. Other temperatures are unchecked, and many such glasses soften or crystallise below 600 K.", "at_300_k_w_per_m_k": 0.128, "along_x_y_and_z_at_300_k_w_per_m_k": [0.133, 0.131, 0.12], "by_temperature_w_per_m_k": {"100 K": 0.116, "150 K": 0.123, "200 K": 0.126, "250 K": 0.127, "300 K": 0.128, "400 K": 0.129, "500 K": 0.13, "600 K": 0.13}}, "run_times": ["r²SCAN+rVV10 relaxation, perturbation theory and Allen–Feldman sums in our DFT code (100 atoms): 1,214 s on 16 vCPUs (AMD EPYC)."]}